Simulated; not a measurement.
{"formula": "NbFeSb", "space_group": "F-43m", "property": "Seebeck coefficient against doping and temperature", "of": {"carriers": "electrons"}, "method": {"name": "Boltzmann equation at a constant relaxation time, on r²SCAN's bands with spin–orbit coupling", "program": "The DFT code and BoltzTraP2 26.3.1", "known_error": "In our tests on 18 doped crystals with gaps under 1 eV in r²SCAN, it missed 76 measured coefficients by 24 μV/K in the median, and nine in ten by under 100."}, "notes": ["BoltzTraP2 interpolated the bands from 138 k-points that symmetry leaves distinct, and misses further points near the edges by about 1 meV.", "In an intermetallic compound of a transition metal, HSE06 can make the gap far too wide.", "Each mass is that of one parabolic band with as many electrons and the same conductivity or Seebeck coefficient. Those are of the electrons alone, and count the undoped crystal's own among them.", "While one sign of carrier conducts, the coefficient depends on how the relaxation time changes with energy, and not on its length. The second set of values has scattering in proportion to the density of states, which in doped crystals missed measurements by more, nearly always falling short, and sometimes had the wrong sign.", "The highest power factor is sought among the dopings of 10¹⁷ to 10²¹ per cm³ that give the coefficient the carriers' own sign, and leave the Fermi level within 0.5 eV of the gap.", "Doping only moves the Fermi level in the static crystal's bands, which is crude at 10²¹ per cm³. Phonon drag and polarons are left out, and whether the crystal can be so doped or so heated isn't calculated."], "caution": "Some of these results are doubtful; see the notes after them.", "structure": {"cell": {"a": 5.925}, "sites": [["Nb", "4a", 0, 0, 0], ["Fe", "4c", 0.25, 0.25, 0.25], ["Sb", "4b", 0.5, 0.5, 0.5]], "relaxed_in": "r²SCAN", "starting_structure": "a calculated one from the Materials Project"}, "values": {"net_doping_per_cm3": [1e+18, 1e+19, 1e+20, 1e+21], "seebeck_coefficient_microvolt_per_K": {"300 K": [-455, -261, -100, -25], "600 K": [-539, -353, -171, -51], "900 K": [-241, -374, -223, -86]}, "seebeck_coefficient_with_scattering_by_density_of_states_microvolt_per_K": {"300 K": [-400, -210, -61, 1], "600 K": [-489, -295, -117, -1], "900 K": [-414, -338, -159, -13]}, "conductivity_over_relaxation_time_1e18_per_ohm_m_s": {"300 K": [0.08, 0.79, 7.4, 51], "600 K": [0.075, 0.73, 6.9, 48], "900 K": [0.28, 0.71, 6.2, 42]}, "undoped_seebeck_coefficient_microvolt_per_K": {"600 K": -282, "900 K": -176}, "undoped_seebeck_coefficient_with_scattering_by_density_of_states_microvolt_per_K": {"600 K": -621, "900 K": -419}, "undoped_conductivity_over_relaxation_time_1e18_per_ohm_m_s": {"600 K": 0.013, "900 K": 0.25}, "undoped_carriers_of_each_sign_per_cm3": {"600 K": 1.3e+17, "900 K": 2.8e+18}, "fermi_level_above_the_conduction_band_bottom_eV": {"300 K": [-0.07, -0.01, 0.09, 0.38], "600 K": [-0.2, -0.08, 0.07, 0.36], "900 K": [-0.26, -0.17, 0.02, 0.32]}, "conductivity_mass_in_electron_masses": {"300 K": [0.35, 0.36, 0.38, 0.55], "600 K": [0.39, 0.39, 0.41, 0.59], "900 K": [0.43, 0.43, 0.46, 0.66]}, "seebeck_mass_in_electron_masses": {"300 K": [0.74, 0.74, 0.77, 0.82], "600 K": [0.77, 0.78, 0.8, 0.86], "900 K": [0.82, 0.82, 0.84, 1.0]}, "highest_power_factor_over_relaxation_time_1e10_W_per_m_K2_s": {"300 K": 7.6, "600 K": 21, "900 K": 36}, "doping_at_that_power_factor_per_cm3": {"300 K": 6e+19, "600 K": 2e+20, "900 K": 3e+20}, "seebeck_coefficient_at_that_power_factor_microvolt_per_K": {"300 K": -131, "600 K": -137, "900 K": -143}, "gap_of_these_bands_eV": 0.74}, "ground_state": {"method": "r²SCAN", "program": "dft", "energy_above_hull_meV_per_atom": 0, "magnetic_order": "none"}, "notes_on_the_results": {"notes": ["The undoped crystal's own electrons and holes change the coefficient by 10 μV/K or more up to 10¹⁸ per cm³ at 600 K and up to 10¹⁹ at 900 K, and the second set's often at heavier doping and lower temperature too. Those values hang on the gap, and on giving electrons and holes the same relaxation time. HSE06 gives these bands a gap of 1.25 eV.", "The bands have a gap of 0.74 eV, against a gap of 0.74 eV without spin–orbit coupling.", "Within 0.3 eV of their bottom, the conduction bands have minima at X (3 valleys). Valleys with a barrier of under 15 meV between them count as one.", "The undoped values hang on the gap, and the coefficient above all on the assumption that electrons and holes have the same relaxation time. At 300 K the gap is too wide for the sums to give them.", "The remaining notes are on the crystal's structure and ground state.", "Without spin–orbit coupling, a narrow gap in r²SCAN of a compound of Sb, Te, Hg or Tl can be too wide as well as too narrow."]}, "run_times": {"this_property": ["r²SCAN+SOC single point with band energies, 3 runs (3 atoms, 7×7×7 k-mesh): from 13 s (bands at 35 k-points) to 20 s (bands at 96 k-points) on 4 vCPUs (AMD EPYC), summing to 47 s.", "BoltzTraP2, band interpolation and Boltzmann transport (3 atoms, 10 bands, 138 irreducible k-points): 18 s on 4 vCPUs (AMD EPYC).", "BoltzTraP2, band interpolation and search for valleys (3 atoms, 10 bands, 138 irreducible k-points): 7 s on 4 vCPUs (AMD EPYC).", "Together these used 4.8 vCPU-minutes."]}}